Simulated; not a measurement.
{"formula": "C21H30CuF6Sb", "space_group": "R3", "property": "Bader charges", "method": {"name": "r²SCAN+rVV10, with Bader's analysis of the density", "program": "our DFT code", "known_error": "In our tests on over 100 crystals, our DFT code's and VASP's mean charges of an element differed by 0.01 e in the median, and by about 0.3 e at most, in perchlorates, where our DFT code's match a calculation with all the electrons."}, "notes": ["Sites are numbered by element in the order of the structure's list, and are given only where an element's atoms differ by 0.05 e or more.", "A Bader charge is not an oxidation state: in a salt it's usually smaller, and in an alloy it also counts how the atoms share the space.", "Our own script averages the atoms' charges, and gives any maximum of the density on a bond between two like atoms of a non-metal or metalloid to those atoms.", "The values leave out spin–orbit coupling.", "The remaining notes are on the crystal's structure and ground state.", "r²SCAN+rVV10 puts Cu's and Ag's filled d levels too high, so such a compound's gap is typically 0.6 to 1.1 eV too narrow, and can close."], "values": {"mean_charges_e": {"Cu": 0.64, "C": -0.04, "Sb": 3.39, "H": 0.04, "F": -0.73}, "charges_of_unlike_sites_e": {"C1": -0.15, "C2": 0.03, "C3": 0.03, "C4": 0.0, "C5": -0.16, "C6": -0.01, "C7": -0.01, "H1": 0.04, "H2": 0.09, "H3": 0.04, "H4": -0.01, "H5": 0.02, "H6": 0.01, "H7": 0.03, "H8": 0.03, "H9": 0.11, "H10": 0.0}, "mean_basin_volumes_Å3": {"Cu": 12.4, "C": 8.5, "Sb": 8.2, "H": 6.4, "F": 16.4}}, "structure": {"cell": {"a": 11.141, "c": 13.786}, "sites": [["Cu", "3a", 0, 0, -0.0012], ["C", "9b", 0.0014, 0.809, 0.0032], ["C", "9b", 0.0095, 0.7581, 0.1034], ["C", "9b", 0.0346, 0.4405, 0.7317], ["C", "9b", 0.0872, 0.6767, 0.085], ["C", "9b", 0.086, 0.2195, 0.9807], ["C", "9b", 0.0975, 0.5408, 0.8176], ["C", "9b", 0.2076, 0.4435, 0.0595], ["Sb", "3a", 0, 0, 0.7057], ["H", "9b", 0.0306, 0.341, 0.7359], ["H", "9b", 0.0526, 0.2245, 0.9077], ["H", "9b", 0.0444, 0.797, 0.4844], ["H", "9b", 0.031, 0.1283, 0.1657], ["H", "9b", 0.036, 0.5009, 0.8837], ["H", "9b", 0.0378, 0.5997, 0.0279], ["H", "9b", 0.1208, 0.7542, 0.8095], ["H", "9b", 0.1543, 0.0231, 0.4466], ["H", "9b", 0.1527, 0.7424, 0.6172], ["H", "9b", 0.1751, 0.0629, 0.3216], ["F", "9b", 0.0905, 0.9295, 0.6276], ["F", "9b", 0.1583, 0.0858, 0.7871]], "relaxed_in": "r²SCAN+rVV10", "starting_structure": "a measured one from the Crystallography Open Database"}, "ground_state": {"method": "r²SCAN+rVV10", "program": "our DFT code", "energy_above_hull_meV_per_atom": 118, "magnetic_order": "none"}, "notes_on_the_results": {"notes": ["The remaining notes are on the crystal's structure and ground state.", "Its volume ends 5% smaller than in the measured structure from which it began. The calculation leaves out thermal and zero-point expansion."]}, "run_times": {"this_property": ["Our DFT code, r²SCAN+rVV10 single point with Bader charges (59 atoms, 81 k-points): 20 s on 16 vCPUs (AMD EPYC)."]}}